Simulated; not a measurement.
{"formula": "AgAu9In2", "space_group": "P4/mmm", "property": "vacancy", "of": {"defect": "Au vacancy", "site": ["Au", "2e", 0, 0.5, 0.5], "charge": 0}, "method": {"name": "r²SCAN supercell, relaxed in a fixed cell", "program": "dft", "known_error": "In 25 pure metals the vacancy's energy was 0.3 eV from the measured one on average and up to 1.1 eV off; no alloy or metallic compound was checked, and of magnetic compounds only two oxides, whose O vacancies were 0.3 and 0.9 eV too high."}, "notes": ["It is in a supercell of 60 atoms that repeats every 9.3 Å.", "An element's sites are numbered in the order in which the structure lists them.", "The values leave out spin–orbit coupling."], "values": {"formation_energy_with_its_atom_put_in_its_element_eV": -0.02, "the_same_with_no_atom_moved_eV": 0.17, "element_as": "fcc Au (space group Fm-3m)", "change_of_net_moment_muB": 0.0}, "structure": {"cell": {"a": 4.171, "c": 12.465}, "sites": [["Ag", "1a", 0, 0, 0], ["Au", "1c", 0.5, 0.5, 0], ["Au", "2e", 0, 0.5, 0.5], ["Au", "2h", 0.5, 0.5, 0.3324], ["Au", "4i", 0, 0.5, 0.1635], ["In", "2g", 0, 0, 0.3292]], "relaxed_in": "r²SCAN", "starting_structure": "a calculated one from the Alexandria database"}, "ground_state": {"method": "r²SCAN", "program": "dft", "energy_above_hull_meV_per_atom": 16, "magnetic_order": "none"}, "notes_on_the_results": {"notes": ["Of the sites that DFT relaxed, the cheapest is Au2. Since its energy is below zero, the perfect crystal would give up some Au to the element.", "Relaxing moves the nearest atoms: 8 Au by 0.05 Å inwards; 4 In by 0.11 Å inwards.", "A learned potential (PET-OMat) gave DFT its first guesses, and found no other low minimum by pushing the atoms around this vacancy. Also relaxed: Au3, 0.02 eV higher (its largest move is In's 0.15 Å); Au4, 0.26 eV higher (its largest move is In's 0.20 Å); Au1, 0.59 eV higher (its largest move is Au's 0.06 Å). Part of that comparison is only on the relaxation's coarser k-points."]}, "run_times": {"this_property": ["The learned potential PET-OMat, relaxations of a supercell with a vacancy (59 atoms, 4 defect positions): 58 s on 16 vCPUs (AMD EPYC).", "r²SCAN relaxation in a fixed cell, 5 runs (18 k-points): from 47 s (60 atoms, 4 steps) to 2.5 min (59 atoms, 5 steps) on 16 vCPUs, summing to 7.9 min.", "r²SCAN single point, 15 runs: from 25 s (59 atoms, 18 k-points) to 12 min (59 atoms, 160 k-points) on 16 vCPUs, summing to 41 min.", "r²SCAN single point (12 atoms, 90 k-points): 52 s on 4 vCPUs (Intel Xeon).", "Together these used 13 vCPU-hours.", "Its runs, timed or not, include those on the perfect crystal, but not any shared ones behind its element's energy."]}}